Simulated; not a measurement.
{"formula": "Sc12Cu5Sn", "space_group": "Immm", "property": "Bader charges", "method": {"name": "r²SCAN, with Bader's analysis of the density", "program": "our DFT code", "known_error": "In our tests on over 100 crystals, our DFT code's and VASP's mean charges of an element differed by 0.01 e in the median, and by about 0.3 e at most, in perchlorates, where our DFT code's match a calculation with all the electrons."}, "notes": ["Sites are numbered by element in the order of the structure's list, and are given only where an element's atoms differ by 0.05 e or more.", "A Bader charge is not an oxidation state: in a salt it's usually smaller, and in an alloy it also counts how the atoms share the space.", "Our own script averages the atoms' charges, and gives any maximum of the density on a bond between two like atoms of a non-metal or metalloid to those atoms.", "Electrons between the atoms, as in an electride, count as an atom's unless the density has a maximum there.", "The values leave out spin–orbit coupling."], "caution": "The crystal's structure or ground state is in some doubt; see the notes after the results.", "values": {"mean_charges_e": {"Sc": 1.11, "Cu": -2.17, "Sn": -2.54}, "charges_of_unlike_sites_e": {"Sc1": 1.21, "Sc2": 0.84, "Sc3": 1.3, "Cu1": -2.36, "Cu2": -2.04, "Cu3": -2.2}, "mean_basin_volumes_Å3": {"Sc": 15.8, "Cu": 27.5, "Sn": 43.1}}, "structure": {"cell": {"a": 8.874, "b": 8.925, "c": 9.344}, "sites": [["Sc", "8l", 0, 0.2933, 0.3182], ["Sc", "8m", 0.1998, 0, 0.2237], ["Sc", "8n", 0.1807, 0.2821, 0], ["Cu", "2a", 0, 0, 0], ["Cu", "4e", 0.3626, 0, 0], ["Cu", "4j", 0.5, 0, 0.3717], ["Sn", "2c", 0.5, 0.5, 0]], "relaxed_in": "r²SCAN", "starting_structure": "a calculated one from the Alexandria database"}, "ground_state": {"method": "r²SCAN", "program": "our DFT code", "energy_above_hull_meV_per_atom": 27, "magnetic_order": "ferromagnetic", "kind_of_order_is_decided_in_this_method": false}, "notes_on_the_results": {"notes": ["The remaining notes are on the crystal's structure and ground state.", "The magnetic order is undecided, since the lowest states are too close to rank with confidence. DFT often gives a metal weak moments that the real one lacks, so this one's may not be real."]}, "run_times": {"this_property": ["Our DFT code, r²SCAN single point with Bader charges (18 atoms, 256 k-points, spin-polarised): 91 s on 16 vCPUs (AMD EPYC)."]}}